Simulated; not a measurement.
{"formula": "Y6PN2S3", "space_group": "C2/m", "property": "plasma frequency and Fermi velocity", "method": {"name": "r²SCAN", "program": "The DFT code and BoltzTraP2 26.3.1", "known_error": "In our tests on 28 metals, its plasma frequencies missed the measured ones by 13% in the median and were mostly too high, most of all in the magnets Fe and FeSn, at 1.7 and 2.6 times the measured."}, "notes": ["BoltzTraP2 interpolated the bands from 1897 irreducible k-points. The sums over the Fermi surface are at 300 K, without spin–orbit coupling. The plasma frequency is Drude's, unscreened. All electrons are taken to have one mean free path λ, which isn't calculated. Correlations that make electrons heavier are left out."], "values": {"plasma_frequency_eV": 3.31, "rms_fermi_velocity_1e5_m_per_s": 5.29, "resistivity_times_mean_free_path_1e-16_ohm_m2": 25.4, "lowest_plasma_frequency_eV": 3.02, "highest_plasma_frequency_eV": 3.51, "resistivity_times_mean_free_path_along_best_axis_1e-16_ohm_m2": 22.1, "resistivity_times_mean_free_path_along_worst_axis_1e-16_ohm_m2": 29.9}, "structure": {"cell": {"a": 16.621, "b": 3.74, "c": 7.684, "beta": 104.85}, "sites": [["Y", "4i", 0.1691, 0, 0.1184], ["Y", "4i", 0.1779, 0, 0.5625], ["Y", "4i", 0.4846, 0, 0.7432], ["P", "2a", 0, 0, 0], ["N", "4i", 0.329, 0, 0.6614], ["S", "2c", 0, 0, 0.5], ["S", "4i", 0.3364, 0, 0.1686]], "relaxed_in": "r²SCAN", "starting_structure": "a calculated one from the Alexandria database"}, "ground_state": {"method": "r²SCAN", "program": "dft", "energy_above_hull_meV_per_atom": 65, "magnetic_order": "none"}, "notes_on_the_results": {"notes": ["The plasma frequency is 3.51 eV along b, 3.38 at 8° from the normal to the bc plane and 3.02 at 8° from c, with a root mean square of 3.31. On their own k-mesh, these sums have 0.29 states per eV and atom at the Fermi level.", "The resistivity times λ is 22.1 × 10⁻¹⁶ Ω m² along b, 25.2 at 7° from the normal to the bc plane and 29.9 at 7° from c, with a harmonic mean of 25.4."]}, "run_times": {"this_property": ["r²SCAN single point with band energies, 7 runs (12 atoms, 192 k-points): from 8 s (bands at 112 k-points) to 49 s (bands at 1,897 k-points) on 16 vCPUs (AMD EPYC), summing to 2.2 min.", "BoltzTraP2, band interpolation and Boltzmann transport, 4 runs (12 atoms, 3 bands): from 5 s (112 irreducible k-points) to 20 s (1,897 irreducible k-points) on 4 vCPUs (AMD EPYC), summing to 35 s.", "Together these used 38 vCPU-minutes."]}}